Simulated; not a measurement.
{"formula": "La2Rh4ZnGe3", "space_group": "P-4m2", "property": "Bader charges", "method": {"name": "r²SCAN, with Bader's analysis of the density", "program": "our DFT code", "known_error": "In our tests on over 100 crystals, our DFT code's and VASP's mean charges of an element differed by 0.01 e in the median, and by about 0.3 e at most, in perchlorates, where our DFT code's match a calculation with all the electrons."}, "notes": ["Sites are numbered by element in the order of the structure's list, and are given only where an element's atoms differ by 0.05 e or more.", "A Bader charge is not an oxidation state: in a salt it's usually smaller, and in an alloy it also counts how the atoms share the space.", "Our own script averages the atoms' charges, and gives any maximum of the density on a bond between two like atoms of a non-metal or metalloid to those atoms.", "Electrons between the atoms, as in an electride, count as an atom's unless the density has a maximum there."], "structure": {"cell": {"a": 4.256, "c": 10.223}, "sites": [["La", "2g", 0, 0.5, 0.2542], ["Rh", "1a", 0, 0, 0], ["Rh", "1b", 0.5, 0.5, 0], ["Rh", "2g", 0, 0.5, 0.6314], ["Zn", "1c", 0.5, 0.5, 0.5], ["Ge", "1d", 0, 0, 0.5], ["Ge", "2g", 0, 0.5, 0.8734]], "relaxed_in": "r²SCAN", "starting_structure": "a calculated one from the Alexandria database"}, "values": {"mean_charges_e": {"La": 1.6, "Rh": -0.83, "Zn": 0.22, "Ge": -0.04}, "charges_of_unlike_sites_e": {"Rh1": -0.64, "Rh2": -0.65, "Rh3": -1.01, "Ge1": -0.09, "Ge2": -0.01}, "mean_basin_volumes_Å3": {"La": 20.8, "Rh": 20.1, "Zn": 13.6, "Ge": 16.5}}, "ground_state": {"method": "r²SCAN", "program": "our DFT code", "energy_above_hull_meV_per_atom": 1, "magnetic_order": "none"}, "run_times": {"this_property": ["Our DFT code, r²SCAN single point with Bader charges (10 atoms, 486 k-points): 51 s on 4 vCPUs (AMD EPYC)."]}}